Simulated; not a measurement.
{"formula": "Al2Se3", "space_group": "Cc", "property": "orbital make-up of the electronic states", "method": {"name": "r²SCAN, with Löwdin's projections of the states", "program": "our DFT code", "known_error": "In our tests on 61 crystals, our DFT code and VASP agreed within 0.05 eV on a centre and 1 point on a share nine times in ten, but another choice of orbitals often changes a share by 10 to 60% of itself, and typically moves a centre by 0.1 eV, or by 0.3 for an early metal's d and 0.7 for a metal's p."}, "notes": ["Our DFT code projects the states on free atoms' orbitals, made orthogonal by Löwdin's method, and our own script averages over energy, so counts and shares are approximate.", "A shell's centre is the mean energy of the middle 80% of its filled states, over all its element's atoms, and its marks are the means around their 10% and 90% points. Its count includes its share of the bonds, so a formally empty shell has one too.", "Energies are from the valence-band top, and states are counted down to −17 eV. A shell may have gaps between its marks, so its centre is a mean and needn't be a level. Weight in a distant band can pull a mark far out, and the centre too.", "The shares of the highest filled and the lowest empty state are means over any states that are degenerate with them. Those within 0.3 eV can differ, since a flatter band nearby can outweigh that state.", "These states are calculated without spin–orbit coupling, which would split Se 4p.", "The remaining notes are on the crystal's structure and ground state.", "The gap in r²SCAN is typically 20 to 30% too narrow, by our tests."], "caution": "Some of these results are doubtful; see the notes after them.", "values": {"filled_shells": {"Al 3p": {"electrons_per_atom": 1.6, "centre_eV": null, "lower_mark_eV": null, "upper_mark_eV": -1.9}, "Se 4p": {"electrons_per_atom": 4.6, "centre_eV": -2.74, "lower_mark_eV": -5.5, "upper_mark_eV": -0.9}}, "shares_within_0.3_eV_of_the_valence_band_top_percent": {"Se 4p": 93, "Al 3p": 4, "the rest": 3}, "shares_within_0.3_eV_of_the_conduction_band_bottom_percent": {"Al 3p": 29, "Se 4p": 15, "the rest": 56}, "shares_of_the_highest_filled_state_percent": {"Se 4p": 95, "Al 3p": 3, "the rest": 3}, "shares_of_the_lowest_empty_state_percent": {"Se 4p": 17, "Al 3p": 6, "the rest": 77}}, "structure": {"cell": {"a": 11.823, "b": 6.778, "c": 7.392, "beta": 121.09}, "sites": [["Al", "4a", 0, 0.0658, 0], ["Al", "4a", 0.1589, 0.4036, 0.4878], ["Se", "4a", 0.0291, 0.4141, 0.1034], ["Se", "4a", 0.2021, 0.0885, 0.6276], ["Se", "4a", 0.3628, 0.4111, 0.1151]], "relaxed_in": "r²SCAN", "starting_structure": "a measured one from the Crystallography Open Database"}, "ground_state": {"method": "r²SCAN", "program": "our DFT code", "energy_above_hull_meV_per_atom": 0, "magnetic_order": "none"}, "notes_on_the_results": {"notes": ["Part of Al 3p lies far down, among the s bands, which pull its lower mark down to −13.4 eV, and can pull its centre too, which comes out at −5.99 eV, so neither is given as a value.", "The rest of the states lies in shells that aren't named, such as most elements' outer s, or in no orbital, as between the atoms. At the conduction-band bottom it is so large that the named shells are a poor description."]}, "run_times": {"this_property": ["Our DFT code, r²SCAN single point with density of states (10 atoms, 100 k-points, 1,089-point k-mesh for the density of states): 25 s on 16 vCPUs (AMD EPYC)."]}}